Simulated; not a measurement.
{"formula": "CaMg6ZnO8", "space_group": "P4/mmm", "property": "electric field gradients and quadrupole couplings", "method": {"name": "r²SCAN", "program": "dft", "known_error": "In our tests on 74 crystals, 83 quadrupole couplings of various elements lay typically 10% from the measured ones, and within 25% four times in five, though small ones can be far off."}, "notes": ["The gradients are for atoms at rest. Vzz is the tensor's principal value of largest size. A coupling is the size of eQVzz/h, for the isotope's tabulated quadrupole moment Q (Stone, IAEA, INDC(NDS)-0833, 2021). A site's number counts its element's sites in the structure's order.", "The remaining notes are on the crystal's structure and ground state.", "The gap in r²SCAN is typically 20 to 30% too narrow, by our tests."], "caution": "The crystal's structure or ground state is in some doubt; see the notes after the results.", "structure": {"cell": {"a": 4.323, "c": 8.563}, "sites": [["Ca", "1a", 0, 0, 0], ["Mg", "1b", 0, 0, 0.5], ["Mg", "1d", 0.5, 0.5, 0.5], ["Mg", "4i", 0, 0.5, 0.2562], ["Zn", "1c", 0.5, 0.5, 0], ["O", "2e", 0, 0.5, 0.5], ["O", "2f", 0, 0.5, 0], ["O", "2g", 0, 0, 0.2647], ["O", "2h", 0.5, 0.5, 0.2532]], "relaxed_in": "r²SCAN", "starting_structure": "a calculated one from the Alexandria database"}, "values": {"sites": {"Ca": {"Vzz_1e21_V_per_m2": 3.63, "asymmetry": 0.0, "isotope": "43Ca", "quadrupole_coupling_size_MHz": 3.58, "highest_NQR_line_MHz": 0.767}, "Mg1": {"Vzz_1e21_V_per_m2": -2.06, "asymmetry": 0.0, "isotope": "25Mg", "quadrupole_coupling_size_MHz": 9.92, "highest_NQR_line_MHz": 2.98}, "Mg2": {"Vzz_1e21_V_per_m2": -0.33, "asymmetry": 0.0, "isotope": "25Mg", "quadrupole_coupling_size_MHz": 1.6, "highest_NQR_line_MHz": 0.48}, "Mg3": {"Vzz_1e21_V_per_m2": -0.28, "asymmetry": 0.35, "isotope": "25Mg", "quadrupole_coupling_size_MHz": 1.36, "highest_NQR_line_MHz": 0.399}, "Zn": {"Vzz_1e21_V_per_m2": -0.187, "asymmetry": 0.0, "Vzz_axis": "along c (towards a neighbouring O)", "isotope": "67Zn", "quadrupole_coupling_size_MHz": 0.551, "highest_NQR_line_MHz": 0.165}, "O1": {"Vzz_1e21_V_per_m2": 0.76, "asymmetry": 0.19, "isotope": "17O", "quadrupole_coupling_size_MHz": 0.47, "highest_NQR_line_MHz": 0.14}, "O2": {"Vzz_1e21_V_per_m2": -7.72, "asymmetry": 0.59, "isotope": "17O", "quadrupole_coupling_size_MHz": 4.78, "highest_NQR_line_MHz": 1.35}, "O3": {"Vzz_1e21_V_per_m2": -2.83, "asymmetry": 0.0, "isotope": "17O", "quadrupole_coupling_size_MHz": 1.75, "highest_NQR_line_MHz": 0.525}, "O4": {"Vzz_1e21_V_per_m2": 1.62, "asymmetry": 0.0, "isotope": "17O", "quadrupole_coupling_size_MHz": 1.0, "highest_NQR_line_MHz": 0.3}}}, "ground_state": {"method": "r²SCAN", "program": "dft", "energy_above_hull_meV_per_atom": 84, "magnetic_order": "none"}, "notes_on_the_results": {"notes": ["The remaining notes are on the crystal's structure and ground state.", "Learned potentials relaxed some other structures of this formula and put them higher, and DFT didn't calculate them, so one may still be lower."]}, "run_times": {"this_property": ["r²SCAN single point with electric field gradients (16 atoms, 216 k-points): 10 s on 4 vCPUs (AMD EPYC)."]}}